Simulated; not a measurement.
{"formula": "Sr2YMoO6", "space_group": "P2_1/c", "property": "orbital make-up of the electronic states", "method": {"name": "r²SCAN+U (U = 2.7 eV on Mo), with Löwdin's projections of the states", "program": "our DFT code", "known_error": "In our tests on eleven compounds of Cr to Ni, VASP's U, which acts on other orbitals than our DFT code's, gave the d states 1 to 9 points more of the valence edge, in one made the lowest empty state another band's, and moved the d states' centre up by up to 0.4 eV and the anion's p down by up to 0.6 in the five where those were compared, while another choice of orbitals often changes a share by 10 to 60% of itself."}, "notes": ["Our DFT code projects the states on free atoms' orbitals, made orthogonal by Löwdin's method, and our own script averages over energy, so counts and shares are approximate.", "A shell's centre is the mean energy of the middle 80% of its filled states, over all its element's atoms, and its marks are the means around their 10% and 90% points. Its count includes its share of the bonds, so a formally empty shell has one too.", "What a shell has below the lowest energy that is counted, as in the 2s bands of N, O and F, is left out, so its count can be short.", "Energies are from the valence-band top, and states are counted down to −12 eV. A shell may have gaps between its marks, so its centre is a mean and needn't be a level. Weight in a distant band can pull a mark far out, and the centre too.", "The U lowers the filled states of the shell that it acts on and raises the empty ones, so these figures depend on its size.", "The shares of the highest filled and the lowest empty state are means over any states that are degenerate with them. Those within 0.3 eV can differ, since a flatter band nearby can outweigh that state.", "The rest of the states lies in shells that aren't named, such as most elements' outer s, or in no orbital, as between the atoms. Most metals' empty p shells aren't projected on, so their neighbours' counts and shares take in part of that weight.", "The empty d shell of Sr is projected on for the shares, and not for the counts.", "The d shells of Sr and Y are wide enough to take in part of the neighbours' states, so their weight in the filled states can be too high.", "The remaining notes are on the crystal's structure and ground state.", "The gap in r²SCAN+U may be too narrow, but a U on Mo or W can also open a gap in a crystal that is really a metal.", "r²SCAN+U can choose the wrong magnetic order, or give one to a crystal that really has none.", "A U can give moments to a compound with one d electron that really has none, as it does the metal SrVO₃, and VO₂, whose ions really pair."], "caution": "The crystal's structure or ground state is in some doubt; see the notes after the results.", "values": {"filled_shells": {"Y 4d": {"electrons_per_atom": 1.3, "centre_eV": -4.01, "lower_mark_eV": -5.7, "upper_mark_eV": -2.4}, "Mo 4d": {"electrons_per_atom": 3.5, "centre_eV": -4.97, "lower_mark_eV": -6.0, "upper_mark_eV": -1.0}, "O 2p": {"electrons_per_atom": 5.0, "centre_eV": -3.49, "lower_mark_eV": -5.5, "upper_mark_eV": -2.1}}, "shares_within_0.3_eV_of_the_valence_band_top_percent": {"Mo 4d": 47, "O 2p": 43, "Sr 4d": 3, "Y 4d": 3, "the rest": 4}, "shares_within_0.3_eV_of_the_conduction_band_bottom_percent": {"Mo 4d": 66, "O 2p": 16, "Y 4d": 11, "Sr 4d": 4, "the rest": 3}, "shares_of_the_highest_filled_state_percent": {"O 2p": 47, "Mo 4d": 46, "Sr 4d": 3, "the rest": 5}, "shares_of_the_lowest_empty_state_percent": {"Mo 4d": 70, "Y 4d": 13, "O 2p": 10, "Sr 4d": 4, "the rest": 2}, "other_spins_edge_below_the_valence_band_top_eV": 1.85, "other_spins_edge_above_the_conduction_band_bottom_eV": 0.53, "top_and_bottom_have_opposite_spins": false}, "structure": {"cell": {"a": 5.769, "b": 5.834, "c": 10.036, "beta": 124.49}, "sites": [["Sr", "4e", 0.2569, 0.0378, 0.7522], ["Y", "2a", 0, 0, 0], ["Mo", "2d", 0.5, 0, 0.5], ["O", "4e", 0.1888, 0.021, 0.2637], ["O", "4e", 0.2647, 0.6875, 0.035], ["O", "4e", 0.3481, 0.219, 0.0414]], "relaxed_in": "r²SCAN+U (U = 2.7 eV on Mo)", "starting_structure": "a calculated one from the Alexandria database"}, "ground_state": {"method": "r²SCAN+U", "program": "our DFT code", "energy_above_hull_meV_per_atom": 0, "magnetic_order": "ferromagnetic"}, "notes_on_the_results": {"notes": ["The remaining notes are on the crystal's structure and ground state.", "The electrons with a U may settle in several states, and this is the lowest that a search found in this cell."]}, "run_times": {"this_property": ["Our DFT code, r²SCAN+U single point with density of states, 2 runs (20 atoms, 100 k-points, 700-point k-mesh for the density of states, spin-polarised): 1.7 to 1.9 min each on 16 vCPUs (AMD EPYC).", "Of these, the runs added for the analysis of the shells (methods run: r²SCAN+U) used 28 vCPU-minutes.", "Of these, the runs added for the analysis of the band edges (methods run: r²SCAN+U) used 30 vCPU-minutes.", "A calculation may also rest on runs that weren't added for it."]}}